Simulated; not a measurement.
{"film": "amorphous In–Ga–Zn oxide (In:Ga:Zn = 4:1:1)", "defect": "one H in an oxygen vacancy", "method": "Plane-wave PAW DFT in VASP 6.6.1, with the potentials In_d, Ga_d_GW, Zn, O and H, at 450 eV, in a periodic amorphous cell of about 72 metal atoms, made self-consistent at the one k-point (¼, ¼, ¼). Each run begins with a rough one in PBEsol, which in a charged cell gives a BRMIX warning, as it starts from neutral atoms. Every run is a single point at a structure that r²SCAN relaxed in our DFT code, in a cell that a learned potential had quenched. A defect's structure is a minimum from a search about one site. It needn't be the lowest there, nor its charge the stable one. The cell has one defect for about 100 O, and a uniform background cancels any charge. Its O are matched to the perfect film's by the least movement, which also names any vacant site, and a distance from the defect is from the nearest of that site and its H. r²SCAN and LAK are meta-GGAs, and HSE06 is a screened hybrid. A shift is a core electron's binding energy, as XPS sees it, less its element's mean in the perfect cell. An initial-state shift has no hole, and is that of the depth of r²SCAN's 1s level, for the metals too. A shift with the hole comes from the cost in total energy of taking an electron from one atom's O 1s, In 3d, Ga 2p or Zn 2p shell and out of the cell, while the valence electrons relax, without spin, and the atoms and the other core electrons are held. That cost less the 1s level's depth is set against its mean over eight O, or two atoms of that metal, drawn at random from the perfect cell, and the difference is added to the initial-state shift. A defect's cell is aligned with the perfect one on the levels of the half of the atoms that lie furthest from the defect. The atoms described are any hydroxyl's O, the nearest metal to any H on metal and, where electrons are trapped, the nearby metal or pair of metals whose spheres gain most s electrons in r²SCAN. Beside an H, those must also match the metals that hold the electrons in our DFT code. If that leaves no O or no metal, the most changed one is added, which is that within 4 Å whose 1s level the defect moves most, up or down. In, Ga and Zn count as bonded to O within 2.65, 2.35 and 2.5 Å, and to H within 2.45, 2.2 and 2.25, and H to O within 1.3.", "film's_making": "The film is modelled by 7 cubic, periodic and stoichiometric cells of 174 atoms, with no surface and no hydrogen of their own. A learned potential cooled each from a melt, at 10 K/ps from 1,900 to 700 K, at no pressure. 1 more of this film's cells was dropped for beginning to crystallise. r²SCAN relaxed the cells to zero pressure, though a cube keeps a shear stress of about 1 GPa, and aged them: it put a vacancy (neutral, and +2) or a proton at each O, or a hydride beside each metal atom, relaxed, undid that and relaxed again, and kept any form that was over 0.04 eV lower with no O–O or metal–metal bond. A wider search can still find lower ones. A sputtered or ALD film isn't made so, and its structure may differ.", "known_errors": "An initial-state shift can have the wrong sign beside a defect: in our first 450 or so defects, r²SCAN's hole added 0.4 to 1.0 eV at a hydroxyl, and took 0.3 to 1.0 eV from a metal with trapped electrons, 0.2 ± 0.1 from a hydride's metal and 0.1 ± 0.2 from an O beside a vacancy. Beside a charged defect that was alone, with no free carriers, the shifts would be roughly 0.2 eV higher for each positive charge and lower for each negative one, which can be 100% of them, and that isn't added. The few drawn atoms leave the zero of the shifts with a hole unsure by about 0.04 eV, or 8% of a shift of 0.5 eV. In five defects' cells, a cutoff of 600 eV or four k-points moved r²SCAN's shifts by at most 0.01 eV, or 2% of their mean size. Between gases, such shifts were within about 5% of those of PySCF with all electrons, though each metal had only two or three gases. No larger cell was tried, and no second code has repeated a film.", "lab_check": "Against hydroxyls' measured O 1s shifts in eight crystalline hydroxides and oxyhydroxides, r²SCAN's were 14% (0.16 eV) off on average, mostly too small, which passes our bar of 25%. LAK's and HSE06's were 12% off. In amorphous InGaZnO₄, ZnGa₂O₄ and ZnAl₂O₄, seven separations of O 1s from a metal's line, less the same in that metal's own oxide, were 92% (0.23 eV) off in r²SCAN, which misses that bar, though the sources themselves scatter by 0.1 to 0.3 eV. The shifts of metal–metal bonds in GaSe and InSe had the right sign and were 33% too small, but are too few for a test. No shift at a vacancy or a hydride was checked.", "series": "XPS shifts: single H atoms in oxygen vacancies in amorphous In–Ga–Zn oxide (In:Ga:Zn = 4:1:1)", "cell": {"name": "cell 2, site 171", "atoms_with_no_defect": "In48 Ga12 Zn12 O102", "side_Å": 13.23, "film's_density_g/cm³": 6.37}, "charge": "+1", "hydrogen_is": "H on metal", "metals_about_the_vacant_site_in_the_perfect_film": "In3Ga", "atoms_within_4_Å_of_the_defect_or_described_below,_by_their_numbers_in_this_cell,_xyz_in_Å": "the vacant site: 0.12 0.21 -0.19; H 173: 0.00 0.00 0.00; In 19: 1.08 -0.70 1.56; In 47: -1.67 -0.92 -0.96; In 11: -1.01 1.95 0.68; Ga 49: 1.99 1.55 -0.75; O 93: 0.01 -2.14 -1.23; O 82: 0.55 2.68 -0.51; O 91: 0.34 1.31 2.21; O 150: -2.62 0.57 0.34; O 161: 2.64 0.79 0.82; O 87: 2.11 0.37 -2.14; O 117: -0.56 -1.43 2.64; In 17: 1.98 -1.64 -1.79; O 159: -2.11 0.72 -2.31; O 129: 2.59 -1.80 0.23; O 155: -2.30 -2.37 0.60; O 172: -2.29 3.26 -0.50; In 14: 2.27 2.14 2.44; Ga 59: -1.15 1.30 -3.73", "atoms": [{"line": "O 1s of atom 161", "is": "the most changed O within 4 Å", "neighbours_(and_how_many_O_each_metal_has)": "Ga at 1.86 Å (4 O), Zn at 2.01 Å (4 O), In at 2.14 Å (5 O), In at 2.28 Å (5 O)", "from_the_defect_Å": 2.78, "in_the_perfect_film": "Ga at 1.92 Å (5 O), Zn at 2.00 Å (4 O), In at 2.12 Å (5 O), In at 2.28 Å (6 O)", "moved_from_there_Å": 0.05, "initial-state_shift_in_r²SCAN_eV": 0.43, "of_which_the_change_from_the_perfect_film_eV": 0.45, "shift_with_the_hole_eV": {"r²SCAN": 0.41, "LAK": 0.39, "HSE06": 0.41}}, {"line": "In 3d of atom 19", "is": "the nearest metal to an H on metal", "neighbours": "O at 2.09, 2.14, 2.23, 2.28 and 2.29 Å; H at 2.02 Å; nearest metal Zn at 3.14 Å", "from_the_defect_Å": 2.02, "in_the_perfect_film": "O at 2.11, 2.15, 2.18, 2.23, 2.28 and 2.31 Å; nearest metal Zn at 3.12 Å", "moved_from_there_Å": 0.05, "initial-state_shift_in_r²SCAN_eV": 0.33, "of_which_the_change_from_the_perfect_film_eV": 0.39, "shift_with_the_hole_eV": {"r²SCAN": 0.14, "LAK": 0.15, "HSE06": 0.13}}], "other_atoms_within_4_Å": {"columns": "the atom (and its neighbours), its distance from the defect in Å, its initial-state shift in r²SCAN, and the change in that from the perfect film, in eV", "rows": ["In 47 (5 O and 1 H, was 6 O) 2.14 0.15 0.32", "In 11 (5 O and 1 H, was 6 O) 2.25 0.19 0.31", "Ga 49 (4 O, was 5 O) 2.37 0.18 0.28", "O 93 (In2Ga) 2.47 0.03 0.27", "O 82 (In2GaZn) 2.53 0.10 0.28", "O 91 (In4) 2.59 -0.04 0.24", "O 150 (In4) 2.70 0.39 0.27", "O 87 (In2Ga) 2.79 0.56 0.39", "O 117 (In3) 3.06 -0.44 0.04", "In 17 (5 O) 3.07 -0.02 0.19", "O 159 (In2Ga) 3.12 -0.07 0.12", "O 129 (In3Zn) 3.16 -0.13 0.15", "O 155 (In4) 3.36 -0.19 0.07", "O 172 (In3Zn) 3.90 0.03 0.09", "In 14 (5 O) 3.91 0.08 0.12", "Ga 59 (4 O) 3.92 -0.11 0.06"]}, "initial-state_shifts_in_r²SCAN_of_the_cell's_101_O": {"mean_change_from_the_perfect_film_of_the_11_within_4_Å_eV": 0.22, "greatest_eV": {"here": 0.89, "at_the_same_sites_in_the_perfect_film": 0.87}, "number_over_+0.8_eV": {"here": 1, "at_the_same_sites_in_the_perfect_film": 1}}, "rough_addition_to_the_shifts_beside_the_defect_if_it_were_alone,_with_no_background_or_free_carriers,_as_a_point_charge_in_the_film's_calculated_static_permittivity_eV": 0.18, "mean_seconds_for_one_hole_on_16_vCPUs,_with_the_last_two_starting_from_r²SCAN's_orbitals": {"the start in PBEsol": 280, "r²SCAN": 460, "LAK": 534, "HSE06": 3108}, "run_times": ["r²SCAN ground state, with core levels and field gradients, in VASP, 2 runs (174 atoms): 924 to 988 s each on 16 vCPUs (AMD EPYC).", "single points with a core hole in r²SCAN, then LAK, then HSE06, in VASP, 2 runs (174 atoms): 4,211 to 4,556 s each on 16 vCPUs (AMD EPYC).", "LAK ground state, with core levels and field gradients, in VASP (174 atoms): 1,212 s on 16 vCPUs (AMD EPYC).", "HSE06 ground state, with core levels and field gradients, in VASP (174 atoms): 3,305 s on 16 vCPUs (AMD EPYC)."]}